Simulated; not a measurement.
{"formula": "Cs4ThSe4", "space_group": "C2/m", "property": "orbital make-up of the electronic states", "method": {"name": "r²SCAN+rVV10, with Löwdin's projections of the states", "program": "our DFT code", "known_error": "In our tests on 61 crystals, our DFT code and VASP agreed within 0.05 eV on a centre and 1 point on a share nine times in ten, but another choice of orbitals often changes a share by 10 to 60% of itself, and typically moves a centre by 0.1 eV, or by 0.3 for an early metal's d and 0.7 for a metal's p."}, "notes": ["Our DFT code projects the states on free atoms' orbitals, made orthogonal by Löwdin's method, and our own script averages over energy, so counts and shares are approximate.", "A shell's centre is the mean energy of the middle 80% of its filled states, over all its element's atoms, and its marks are the means around their 10% and 90% points. Its count includes its share of the bonds, so a formally empty shell has one too.", "Energies are from the valence-band top, and states are counted down to −12 eV, or −17 for Cs 5p, Th 6d and Se 4p. A shell may have gaps between its marks, so its centre is a mean and needn't be a level. Weight in a distant band can pull a mark far out, and the centre too.", "The shares of the highest filled and the lowest empty state are means over any states that are degenerate with them. Those within 0.3 eV can differ, since a flatter band nearby can outweigh that state.", "In reality the 5f states of Th are much changed by spin–orbit coupling and by correlation, which are left out, so their figures are only a rough guide.", "The empty d shell of Cs isn't projected on, so the other atoms' shares take in part of that weight.", "The d shell of Th is wide enough to take in part of the neighbours' states, so its weight in the filled states can be too high.", "The f shell of Th is empty in the free atom, so its count is mixed in from other states, and its weight in the filled states depends much on the projection.", "r²SCAN puts the empty f levels of Th too low, so their share of the lowest empty states can be too high.", "These states are calculated without spin–orbit coupling, which would split Cs 5p, Se 4p, Th 5f and Th 6d.", "The remaining notes are on the crystal's structure and ground state.", "The gap in r²SCAN+rVV10 is typically 20 to 30% too narrow, by our tests."], "caution": "Some of these results are doubtful; see the notes after them.", "structure": {"cell": {"a": 16.783, "b": 4.73, "c": 9.379, "beta": 110.7}, "sites": [["Cs", "4i", 0.2245, 0, 0.8377], ["Cs", "4i", 0.3857, 0, 0.5216], ["Th", "2a", 0, 0, 0], ["Se", "4i", 0.1564, 0, 0.2549], ["Se", "4i", 0.4362, 0, 0.1352]], "relaxed_in": "r²SCAN+rVV10", "starting_structure": "a calculated one from the Alexandria database"}, "values": {"filled_shells": {"Cs 5p": {"electrons_per_atom": 5.9, "centre_eV": -8.35, "lower_mark_eV": -9.0, "upper_mark_eV": -7.9}, "Th 6d": {"electrons_per_atom": 2.2, "centre_eV": null, "lower_mark_eV": null, "upper_mark_eV": -0.9}, "Th 5f": {"electrons_per_atom": 0.6, "centre_eV": -0.56, "lower_mark_eV": -3.0, "upper_mark_eV": -0.2}, "Se 4p": {"electrons_per_atom": 5.0, "centre_eV": -0.93, "lower_mark_eV": -2.0, "upper_mark_eV": -0.2}}, "shares_within_0.3_eV_of_the_valence_band_top_percent": {"Se 4p": 91, "Th 5f": 4, "Th 6d": 1, "the rest": 5}, "shares_within_0.3_eV_of_the_conduction_band_bottom_percent": {"Th 6d": 44, "Se 4p": 4, "Th 5f": 3, "the rest": 48}, "shares_of_the_highest_filled_state_percent": {"Se 4p": 94, "Th 5f": 1, "the rest": 5}, "shares_of_the_lowest_empty_state_percent": {"Th 6d": 42, "Se 4p": 4, "the rest": 54}}, "ground_state": {"method": "r²SCAN+rVV10", "program": "our DFT code", "energy_above_hull_meV_per_atom": 54, "magnetic_order": "none"}, "notes_on_the_results": {"notes": ["Part of Th 6d lies far down, among the s bands, which pull its lower mark down to −10.9 eV, and can pull its centre too, which comes out at −2.43 eV, so neither is given as a value.", "The highest energy at which Cs 5p holds most of the states is −7.78 eV, and the next band begins 5.40 eV above that.", "The rest of the states lies in shells that aren't named, such as most elements' outer s, or in no orbital, as between the atoms. At the conduction-band bottom it is so large that the named shells are a poor description. Most metals' empty p shells aren't projected on, so their neighbours' counts and shares take in part of that weight.", "The remaining notes are on the crystal's structure and ground state.", "The crystal's relaxation moved far from the starting structure."]}, "run_times": {"this_property": ["Our DFT code, r²SCAN+rVV10 single point with density of states (9 atoms, 108 k-points, 1,008-point k-mesh for the density of states): 25 s on 16 vCPUs (AMD EPYC)."]}}